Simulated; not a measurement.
{"formula": "Y2VO5", "space_group": "C2/c", "property": "a calculation that gave no result", "of": {"calculation": "a core-hole calculation", "settings": {"element": "V", "functional": "hse06"}}, "method": {"name": "a core-hole calculation in HSE06, for the crystal as relaxed in r²SCAN+U (U = 1 eV on V)", "program": "dft"}, "notes": ["The remaining notes are on the crystal's structure and ground state.", "r²SCAN+U can choose the wrong magnetic order, or give one to a crystal that really has none.", "A U can give moments to a compound with one d electron that really has none, as it does the metal SrVO₃, and VO₂, whose ions really pair."], "caution": "The crystal's structure or ground state is in some doubt; see the notes after the results.", "structure": {"cell": {"a": 15.083, "b": 6.828, "c": 10.261, "beta": 121.76}, "sites": [["Y", "8f", 0.0326, 0.2396, 0.4558], ["Y", "8f", 0.1339, 0.1418, 0.8328], ["V", "8f", 0.1856, 0.4037, 0.3102], ["O", "8f", 0.0202, 0.1036, 0.903], ["O", "8f", 0.0781, 0.515, 0.1473], ["O", "8f", 0.1115, 0.191, 0.3084], ["O", "8f", 0.194, 0.1595, 0.6675], ["O", "8f", 0.2064, 0.4299, 0.9577]], "relaxed_in": "r²SCAN+U (U = 1 eV on V)", "starting_structure": "a calculated one from the Materials Project"}, "ground_state": {"method": "r²SCAN+U", "program": "dft", "energy_above_hull_meV_per_atom": 68, "magnetic_order": "ferromagnetic", "kind_of_order_is_decided_in_this_method": false}, "notes_on_the_results": {"notes": ["The supercell needed more memory than a run is given here.", "The remaining notes are on the crystal's structure and ground state.", "The magnetic order is undecided, since the lowest states are too close to rank with confidence.", "The gap depends on the order: in r²SCAN+U and on the same k-points, another state, with opposed spins and no net moment, has a gap that is 0.10 eV wider."]}, "run_times": {"this_calculation": ["HSE06 single point (32 atoms, 18 k-points, spin-polarised): 6.9 min on 16 vCPUs (AMD EPYC).", "PBEsol+U DFPT permittivity and Born charges with their ground state (32 atoms, 100 k-points, spin-polarised): 15 min on 32 vCPUs (AMD EPYC).", "pydefect, image-charge correction: 1 s on 4 vCPUs (AMD EPYC).", "HSE06 ΔSCF core-level binding energy from a ground state and a core-hole run, out of memory (96 atoms, 6 k-points, spin-polarised): 21 s on 32 vCPUs (AMD EPYC).", "Together these used 10 vCPU-hours."]}}